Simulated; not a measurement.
{"title": "an adsorbed MoI₃ taking I from the terrace, and leaving as MoI₄, on Mo(110) with 1 I on the cell's terrace", "sort": "a metal adatom's uptake of a ligand, and its desorption", "process": "chemical etching, by neutral molecules or atoms in a vacuum, with no ions, light or solvent", "equation": "*MoI₃ + *I → MoI₄(g)", "notation": "A star marks an atom or group that is bound to the metal, and (g) one molecule in the gas. The adatom is written with every ligand that touches it, whether or not that also touches the terrace.", "surface": "Mo(110), with one Mo adatom as *MoI₃, and 1 further I on the terrace in each cell (0.9 per nm²). A learned potential relaxed 240 arrangements, and DFT 3 of the lowest that have just those ligands on the adatom, a further I near it and a whole terrace. The lowest that kept those ligands and the terrace in DFT is used, and another form may be lower.", "series": [{"series": "A metal's adatom takes a ligand from the terrace and desorbs (the element that it takes: I; the atoms of that element that it already has: 3; its other ligands, which are O atoms: 0; the atoms of that element on the cell's terrace: 1)", "what_changes": "the metal and its face", "here": "Mo on Mo(110)"}, {"series": "A metal's adatom takes a ligand from the terrace and desorbs (the metal and its face: Mo on Mo(110); the atoms of that element that it already has: 3; its other ligands, which are O atoms: 0; the atoms of that element on the cell's terrace: 1)", "what_changes": "the element that it takes", "here": "I"}, {"series": "A metal's adatom takes a ligand from the terrace and desorbs (the metal and its face: Mo on Mo(110); the element that it takes: I; its other ligands, which are O atoms: 0; the atoms of that element on the cell's terrace: 1)", "what_changes": "the atoms of that element that it already has", "here": 3}, {"series": "A metal's adatom takes a ligand from the terrace and desorbs (the metal and its face: Mo on Mo(110); the element that it takes: I; the atoms of that element that it already has: 3; its other ligands, which are O atoms: 0)", "what_changes": "the atoms of that element on the cell's terrace", "here": 1}], "method": {"slab": "The slab was cut from the bulk crystal, with 4 atomic layers. The lowest 2 are held at the bulk's places. For this record DFT relaxed all but the 32 held atoms of the slab's 69 (Mo₆₅I₄), in a periodic cell of 10.89 by 10.89 Å at 109° (1.12 nm²) that is 22.5 Å high.", "dft": "Plane-wave PAW DFT, with a cutoff of 510 eV (around which the plane waves fade out), a 3×3 mesh of k-points centred on Γ, Gaussian smearing of 0.2 eV and a dipole correction. Each gas is one molecule in a box, at the same cutoff. Structures were converged on r²SCAN+rVV10's own forces, to 0.03 eV/Å unless a doubt says otherwise, by our optimiser, in which a learned potential only chooses the next point. Each energy is then a single point with a search for lower electronic states, magnetic ones included. The values in rev-vdW-DF2 and RPBE are such single points on r²SCAN+rVV10's structures, and not those methods' own minima or saddles. RPBE has no dispersion term, so can put a state that dispersion binds, as it does a large adsorbed molecule, far too high.", "search": "Paths were searched with the potential PET-MAD (PET-MAD-S 1.6, learned from r²SCAN without spin), with D3(BJ) added. From 2 choices of reacting atoms it relaxed 240 poses with the bonds half made, tried to climb from 0 of them to saddles, and drove the bonds from 78 other starts, and found 0 paths. The choices were of these sorts: with I pulled along the terrace; with I pulled off the terrace. A path, or another reaction altogether, may exist. Beside those counts, a second search from 20 new starts, with another learned potential, offered DFT no further path."}, "known_errors": ["This sort of step hasn't been checked against measurements. In a related check of 14 measured bonds of H, O, Cl and I atoms to metals, r²SCAN+rVV10 overbound by a mean 12% (28% in the four with a halogen), where RPBE erred by 5%.", "In 25 such steps whose site and path were searched again, from other seeds and harder, the barrier moved by a mean 0.09 eV (16%). It fell by 0.1 to 0.2 eV in four, and rose by 0.1 to 0.5 eV in six. ", "Energies are electronic ones, extrapolated to no smearing, with no zero-point, thermal or entropy terms and no spin–orbit coupling. They hold for this slab and coverage, and the slab's size wasn't varied for this case.", "The adatom stands for one that a step edge, an ion or earlier etching has supplied, and the cost of making it isn't included. Real metals often etch through a thicker reacted layer, or as dimers and trimers, which weren't calculated."], "doubts": ["The leaving molecule has an open shell, for which semilocal DFT without spin–orbit coupling is less sure. That bears only on the energies to the gas."], "reacting_bonds": {"mechanism_searched": "The adatom binds one more I, which may also stay bound to the terrace. The path ends at the adsorbed MoI₄, if that has a minimum, and the desorption is then given only as an energy.", "bonds_to_form": ["Mo65–I69"], "bonds_free_to_break_or_stay": ["Mo62–I69", "Mo63–I69"]}, "outcome": "No path for this step was found, so the barrier is unknown. The search ended thus: “The search with the potential found no path.” The product is the lowest that a separate search with the potential found, relaxed by DFT.", "values": [{"quantity": "barrier", "definition": "No path was found.", "eV": null}, {"quantity": "reaction energy", "definition": "The energy of the products apart less that of the surface before the step. It's negative where the step releases energy.", "eV": null, "withheld_because": ["The surface before the step isn't as it's described, since the adatom gained or lost a ligand as it was relaxed again."]}], "notes": ["The path was built on another form of the surface, to which the potential relaxed it. In DFT that lies 0.44 eV below the prepared one, whose place it takes as the reference.", "A separate search found no form of the adsorbed product that kept just its ligands and the terrace."], "states": {"about": "All of these are r²SCAN+rVV10's, unless a key names another method. An atom's number is its place in the cell, and a bonded neighbour is any atom within about 1.3 times the sum of the covalent radii, which at a saddle can be a mere contact. Atoms' moments are Hirshfeld's. Where a molecule has no bound empty level, its LUMO is a state of its box. A d band's centre is taken from 10 eV below the Fermi level to 5 eV above. The dipole is the whole cell's, and is positive where its positive end is on top.", "in_order": [{"state": "the surface before the step", "is": "a minimum", "lengths_Å": {"Mo65–I69": 5.06, "Mo62–I69": 3.81, "Mo63–I69": 2.87}, "bonded_neighbours_Å": {"Mo62": "10 Mo at 2.67 to 3.14, I66 2.91", "Mo63": "10 Mo at 2.65 to 3.16, I69 2.87", "Mo65": "Mo49 2.42, Mo54 2.55, Mo53 2.57, Mo50 3.23, I68 2.83, I67 2.89", "I69": "Mo59 2.80, Mo63 2.87, Mo58 2.92"}, "bader_charges_e": {"Mo62": 0.1, "Mo63": 0.07, "Mo65": 0.15, "I69": -0.47}, "work_function_eV": 3.88, "d_band_centres_from_the_fermi_level_eV": {"Mo62": -0.48, "Mo63": -0.4, "Mo65": -0.33}, "dipole_e_Å": 0.57}, {"state": "the surface after the step", "is": "a minimum", "bonded_neighbours_Å": {"Mo62": "10 Mo at 2.65 to 3.14", "Mo63": "10 Mo at 2.65 to 3.15"}, "bader_charges_e": {"Mo62": -0.07, "Mo63": -0.07}, "work_function_eV": 4.74, "dipole_e_Å": 0.08}, {"state": "the leaving gas", "is": "a molecule of MoI₄", "lengths_Å": {"Mo65–I69": 2.57}, "bonded_neighbours_Å": {"Mo65": "I69 2.57, I67 2.57, I66 2.58, I68 2.58", "I69": "Mo65 2.57"}, "bader_charges_e": {"Mo65": 1.22, "I69": -0.3}, "moments_muB": {"molecule": 2.0, "Mo65": 1.59}, "homo_lumo_gap_eV": {"r²SCAN+rVV10": 1.55}}]}, "structures": {"about": "Positions in Å of the reacting groups and the atoms that hold them, with the vacuum along +z. The minima and saddles are r²SCAN+rVV10's. The slab is periodic in its plane, so two bonded atoms may be printed a cell apart.", "the surface before the step": "Mo49 3.58 5.12 12.59; Mo50 2.72 7.70 12.63; Mo52 4.53 2.58 12.62; Mo53 6.38 5.15 12.66; Mo54 5.49 7.67 12.64; Mo55 4.52 10.27 12.63; Mo56 7.30 2.55 12.63; Mo57 9.09 5.17 12.61; Mo58 8.17 7.74 12.61; Mo59 7.21 10.32 12.60; Mo61 0.94 5.08 12.64; Mo62 0.06 7.68 12.63; Mo63 10.00 10.24 12.62; Mo65 4.80 6.05 14.48; I66 10.54 5.97 14.95; I67 5.93 3.45 15.06; I68 4.05 8.71 15.03; I69 8.50 9.47 14.94", "the surface after the step": "Mo49 3.63 5.13 12.59; Mo50 2.72 7.70 12.59; Mo52 0.91 12.83 12.59; Mo53 -4.54 5.13 12.59; Mo54 5.45 7.70 12.59; Mo55 4.54 10.27 12.59; Mo56 3.63 12.84 12.59; Mo57 -1.81 5.13 12.59; Mo58 -2.72 7.70 12.59; Mo59 -3.63 10.27 12.59; Mo61 0.91 5.13 12.59; Mo62 0.00 7.70 12.59; Mo63 -0.91 10.27 12.59"}, "run_times": ["search for an adatom's site with the learned potential PET-MAD and D3(BJ), 2 runs (69 atoms): 563 to 729 s each on 16 vCPUs (AMD EPYC).", "r²SCAN+rVV10 relaxation, with the learned potential PET-MAD choosing the steps, 8 runs (64 to 69 atoms): 94 to 1,635 s each on 16 vCPUs (AMD EPYC, AMD EPYC 9755, Intel Xeon).", "r²SCAN+rVV10 single point, with a search for lower electronic states, 8 runs (64 to 69 atoms): 453 to 1,474 s each on 16 vCPUs (AMD EPYC, Intel Xeon).", "r²SCAN+rVV10 relaxations of a molecule in the DFT code, from several shapes and spins (5 atoms): 2,479 s on 8 vCPUs (Intel Xeon).", "search for the step's paths with the learned potential PET-MAD and D3(BJ), 2 runs (69 atoms): 902 to 1,722 s each on 16 vCPUs (AMD EPYC).", "starts for a second search with the learned potential PET-MAD and D3(BJ), 2 runs (69 atoms): 286 to 352 s each on 8 vCPUs (AMD EPYC).", "searches for saddles and their ends with a learned potential, and not DFT, 2 runs (69 atoms): 81 to 86 s each on one shared H100.", "search for the lowest product with the learned potential PET-MAD and D3(BJ) (69 atoms): 147 s on 16 vCPUs (AMD EPYC).", "r²SCAN+rVV10 relaxation of a molecule in the DFT code, with the learned potential PET-MAD choosing the steps, 2 runs (5 atoms): 34 to 97 s each on 16 vCPUs (AMD EPYC, Intel Xeon).", "r²SCAN+rVV10 single point of a molecule in the DFT code, with a search for lower electronic states, 2 runs (5 atoms): 20 to 75 s each on 16 vCPUs (AMD EPYC, Intel Xeon).", "rev-vdW-DF2 single point of a molecule in the DFT code, with a search for lower electronic states (5 atoms): 20 s on 16 vCPUs (AMD EPYC).", "RPBE single point of a molecule in the DFT code, with a search for lower electronic states (5 atoms): 10 s on 16 vCPUs (AMD EPYC).", "rev-vdW-DF2 single point, with a search for lower electronic states, 2 runs (64 to 69 atoms): 369 to 403 s each on 16 vCPUs (AMD EPYC).", "RPBE single point, with a search for lower electronic states, 2 runs (64 to 69 atoms): 360 to 1,102 s each on 16 vCPUs (AMD EPYC, Intel Xeon).", "r²SCAN+rVV10 force constants by finite differences in the DFT code, 3 runs (5 to 69 atoms): 108 to 1,662 s each on 16 vCPUs (AMD EPYC, Intel Xeon)."]}